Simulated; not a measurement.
{"formula": "SrZn2Al2", "space_group": "I4/mmm", "property": "electric field gradients and quadrupole couplings", "method": {"name": "r²SCAN", "program": "dft", "known_error": "In our tests on 74 crystals, 83 quadrupole couplings of various elements lay typically 10% from the measured ones, and within 25% four times in five, though small ones can be far off."}, "notes": ["The gradients are for atoms at rest. Vzz is the tensor's principal value of largest size. A coupling is the size of eQVzz/h, for the isotope's tabulated quadrupole moment Q (Stone, IAEA, INDC(NDS)-0833, 2021)."], "caution": "Some of these results are doubtful; see the notes after them.", "structure": {"cell": {"a": 4.238, "c": 11.327}, "sites": [["Sr", "2a", 0, 0, 0], ["Zn", "4e", 0, 0, 0.3866], ["Al", "4d", 0, 0.5, 0.25]], "relaxed_in": "r²SCAN", "starting_structure": "a calculated one from the Open Quantum Materials Database"}, "values": {"sites": {"Sr": {"Vzz_1e21_V_per_m2": 2.51, "asymmetry": 0.0, "isotope": "87Sr", "quadrupole_coupling_size_MHz": 18.5, "highest_NQR_line_MHz": 3.08}, "Zn": {"Vzz_1e21_V_per_m2": -1.16, "asymmetry": 0.0, "isotope": "67Zn", "quadrupole_coupling_size_MHz": 3.42, "highest_NQR_line_MHz": 1.02}, "Al": {"Vzz_1e21_V_per_m2": -1.21, "asymmetry": 0.0, "Vzz_axis": "along c", "isotope": "27Al", "quadrupole_coupling_size_MHz": 4.3, "highest_NQR_line_MHz": 1.29}}}, "ground_state": {"method": "r²SCAN", "program": "dft", "energy_above_hull_meV_per_atom": 0, "magnetic_order": "none"}, "notes_on_the_results": {"notes": ["By Löwdin's projections, Al's p orbital along the axis of Vzz holds 1.02 electrons, and the two across it 0.81 each on average. These counts move charge from anions to cations, so they compare only between sites with like neighbours, and to about 0.03 electron. In our tests such counts followed large changes of a gradient, but not always those of about 10%.", "At Sr and Zn, a coarser mesh of k-points may change the gradient by up to a quarter, or by 0.04 × 10²¹ V/m² where it is small."]}, "run_times": {"this_property": ["r²SCAN single point with electric field gradients, 2 runs (5 atoms): 10 s (1,944 k-points) and 15 s (4,000 k-points) on 4 vCPUs (AMD EPYC).", "r²SCAN single point (5 atoms, 864 k-points): 6 s on 4 vCPUs (AMD EPYC).", "Together these used 2.1 vCPU-minutes."]}}